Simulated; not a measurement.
{"formula": "YbB2C", "space_group": "P4_2/mbc", "property": "relaxed structure and formation energy", "method": {"name": "r²SCAN", "program": "our DFT code", "known_error": "On alloys and other crystals with few anions or none in our tests, it missed measured formation enthalpies by 0.05 eV per atom and volumes by 1.5% on average."}, "notes": ["A learned potential took the relaxation's first steps, and DFT finished it. No distortion of lower symmetry was looked for, except any that an order of spins or orbitals brings, so the crystal may be unstable against one.", "The values with spin–orbit coupling rest on a further run, with no atom moved and the spins started along c. All the others leave it out. In our tests on six compounds, our DFT code and VASP differed by 0.01 eV per atom on average in the coupling's effect on the formation energy.", "The hull is built from a list of measured and predicted phases of these elements, in the same method. Most of those were relaxed by a learned potential and then loosely by DFT, which in a few left the potential's cell as it was.", "The states at the Fermi level are averaged over about 0.1 eV.", "A label such as B1 counts that element's sites, in the structure's order.", "The formation energy is relative to fcc Yb, α-rhombohedral B and graphite.", "A real form can lie above another if it is made at high pressure or temperature. DFT can also misrank two forms, as r²SCAN puts rutile above anatase, and hcp Co above bcc.", "r²SCAN binds trivalent Yb too weakly, by about 0.6 eV for each Yb atom beyond its usual error, and divalent YbCl₂ by 0.4, in our tests against measurement. It also puts Yb's filled 4f levels too high, which narrows the gap of a compound of divalent Yb or closes it."], "caution": "Some of these results are doubtful; see the notes after them.", "values": {"formation_energy_eV_per_atom": -0.531, "energy_above_hull_meV_per_atom": 13, "cohesive_energy_eV_per_atom": 6.04, "band_gap_eV": 0.0, "states_at_fermi_level_per_eV_per_atom": 0.4, "unenhanced_sommerfeld_coefficient_mJ_per_K2_per_mol_of_atoms": 0.94, "density_g_per_cm3": 8.2, "volume_Å3_per_atom": 10.47, "magnetic_order": "antiferromagnetic", "kind_of_order_is_decided_in_this_method": true, "net_moment_μB_per_formula_unit": 0.0, "formation_energy_with_spin_orbit_eV_per_atom": -0.551, "band_gap_with_spin_orbit_eV": 0.0, "states_at_fermi_level_with_spin_orbit_per_eV_per_atom": 0.7, "dimensions_of_bonding": 3, "is_polar": false, "nearest_neighbours_Å": {"B–C": 1.57, "Yb–C": 2.57}, "neighbours": {"Yb": "4 C (2 at 2.57 and 2 at 2.59 Å), 10 B at 2.61 to 2.76 Å and 7 Yb (4 at 3.47, 1 at 3.60 and 2 at 3.69 Å)", "B1": "2 C at 1.61 and 1.62 Å, 2 B at 1.75 and 2.08 Å and 4 Yb (2 at 2.61 and 2 at 2.64 Å)", "B2": "1 C at 1.57 Å, 2 B at 1.75 and 1.82 Å and 6 Yb (2 at 2.73, 2 at 2.74 and 2 at 2.76 Å)", "C": "3 B (1 at 1.57, 1 at 1.61 and 1 at 1.62 Å) and 4 Yb (2 at 2.57 and 2 at 2.59 Å)"}, "lowest_mixture_of_other_formulas": [{"formula": "YbB4", "space_group": "P4/mbm", "share_of_atoms": 0.375, "formation_energy_eV_per_atom": -0.585, "structure_is_from": "the Materials Project"}, {"formula": "YbB2C2", "space_group": "I4/mcm", "share_of_atoms": 0.375, "formation_energy_eV_per_atom": -0.511, "structure_is_by_analogy": true}, {"formula": "Yb2BC2", "space_group": "C2/m", "share_of_atoms": 0.25, "formation_energy_eV_per_atom": -0.468, "structure_is_by_analogy": true}], "energy_above_that_mixture_meV_per_atom": -3}, "structure": {"cell": {"a": 6.74, "c": 7.372}, "sites": [["Yb", "8g", 0.1886, 0.6886, 0.25], ["B", "8h", 0.0343, 0.1504, 0], ["B", "8h", 0.0949, 0.4035, 0], ["C", "8h", 0.1781, 0.9585, 0]], "relaxed_in": "r²SCAN", "before_relaxation": {"source": "a calculated one from the Materials Project", "space_group": "P4_2/mbc", "cell": {"a": 6.739, "c": 7.645}, "sites": [["Yb", "8g", 0.1852, 0.6852, 0.25], ["B", "8h", 0.0351, 0.1499, 0], ["B", "8h", 0.0972, 0.4047, 0], ["C", "8h", 0.1774, 0.959, 0]]}}, "notes_on_the_results": {"notes": ["Through its 4 C, Yb shares edges with 2 Yb, and corners with 8 Yb (Yb–C–Yb 84 to 158°). That count leaves out B.", "The crystal lies 13 meV per atom above another structure of this formula, one built by analogy with a form of LuB₂C, in space group Pbam. That structure has a formation energy of −0.544 eV per atom and 10.4 Å³ per atom, and is listed with 16 atoms in its primitive cell. On its own mesh of k-points, that structure's gap is zero in r²SCAN.", "The relaxed crystal is itself among the listed phases, one from the Materials Project, and the Materials Project or the COD lists a sample in its space group.", "Only some starts reach its moments, and DFT often gives such a metal moments that the real one lacks, so this one's may not be real.", "Spin–orbit coupling's change in the states at the Fermi level is so large that it may come from a sharp peak in the density of states, and is then unreliable."]}, "run_times": {"relaxation_and_ground_state": ["The learned potential PET-MAD, first guess at the structure, which DFT may not use (32 atoms): 14 s on 4 vCPUs (AMD EPYC).", "Our DFT code, r²SCAN single point, 20 runs: from 20 s (32 atoms, 128 k-points, light settings) to 49 min (32 atoms, 256 k-points, spin-polarised) on 4 vCPUs, summing to 2.7 h.", "Our DFT code, r²SCAN single point, 11 runs (spin-polarised, light settings): from 62 s (64 atoms, 64 k-points) to 13 min (32 atoms, 96 k-points) on 16 vCPUs, summing to 61 min.", "Our DFT code, r²SCAN single point, 9 runs (spin-polarised, light settings): from 9 s (64 atoms, 48 k-points) to 3.9 min (32 atoms, 96 k-points) on one H100 GPU, summing to 11 min.", "Our DFT code, r²SCAN relaxation, 2 runs (32 atoms): 50 s (108 k-points, 3 steps) and 6.8 min (96 k-points, 7 steps) on 4 vCPUs.", "Our DFT code, r²SCAN relaxation, 2 runs (32 atoms, 108 k-points, spin-polarised, 6 steps): 4.9 to 8.9 min each on 16 vCPUs (AMD EPYC).", "Our DFT code, r²SCAN relaxation (32 atoms, 108 k-points, spin-polarised, 6 steps): 19 s on one H100 GPU.", "Our DFT code, r²SCAN single point, with its SCF unconverged, 5 runs (32 atoms, 96 k-points, spin-polarised, light settings): 9.5 to 37 min each on 4 vCPUs, summing to 1.7 h.", "Our DFT code, r²SCAN single point with band energies (32 atoms, 256 k-points, bands at 88 k-points, spin-polarised): 21 s on one H100 GPU.", "Our DFT code, r²SCAN single point with density of states (32 atoms, 54 k-points, 432-point k-mesh for the density of states, spin-polarised): 57 s on 16 vCPUs (AMD EPYC).", "Our DFT code, r²SCAN+SOC single point with density of states (32 atoms, 54 k-points, 432-point k-mesh for the density of states): 40 s on one H100 GPU.", "Together these used 38 vCPU-hours and 12 min of an H100."]}}